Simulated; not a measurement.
{"title": "Diffusion of Ir through hexagonal MoC, by Mo vacancies", "series": ["Guests in hexagonal MoC, on the Mo site", "Ir in conducting carbides, on a metal's site"], "method": "Plane-wave PAW DFT in our DFT code, in a neutral periodic cell of the ideal crystal, of fixed size, at 0 K, with no zero-point energy or spin–orbit coupling. The learned potential PET-OMat-S 1.0 proposed starting structures, and gives none of the values. r²SCAN relaxed them with quicker settings: a 2×2×2 k-mesh, a smearing of 0.2 eV, coarser grids, larger cores for a host's late metals, and plane waves that fade out around 390 eV. r²SCAN's energies are single points at those structures, on a 6×6×6 mesh (interpolated from a coarser one) with that cutoff at 570 eV and a search for lower electronic and magnetic states, and are extrapolated from a smearing of 0.1 eV to none. PBEsol, RPBE and optB86b-vdW gave single points on the coarse mesh, with spin only where r²SCAN has moments and with those structures stretched to each one's own lattice, and take r²SCAN's correction for the mesh.", "search": "The potential found 34 forms and tried 177 paths between them. r²SCAN then made 18 relaxations, screened the saddles that could matter by single points, and made 5 climbing-image elastic bands, from bent starts. No saddle's vibrations were calculated. The search allows one vacancy, within 5.1 Å of the guest, and at most one host atom on a wrong site, so it leaves out clusters of vacancies. This is diffusion through the perfect lattice, while in a real film grain boundaries are often much faster.", "definitions": "The migration barrier is the highest saddle of the lowest path found on which the guest can travel without end, over the defect's lowest form. The pair has to travel as a whole, so the vacancy must also get round the guest, or leave it and come back. A binding energy is positive where the two attract. The activation energies are the highest saddle over the lone guest on its site, with and without the cost of making the vacancy, and hold at low temperature while few guests are paired. But where a vacancy costs less than the binding energy, most guests on these sites are paired in equilibrium, so the one with equilibrium vacancies counts from the pair, and equals the migration barrier. Clusters aren't allowed for. A guest that prefers another sort of site has to pay that difference too. A removed host atom goes to a reservoir at either of two limits. Each is where the host meets that pure element (body-centred cubic Mo; diamond) or, if that comes first, where the other element's vacancies cost nothing. Each method has its own limits, which are named as in r²SCAN. These are outer bounds, which ignore antisites, the host's other compounds and any that the guest would form. A relaxation volume is by how much the defect would swell the crystal at a fixed shape (which the bulk modulus also assumes), and directions are on the conventional cell's three axes.", "known_errors": "Against measurements, the main method's activation energies with equilibrium vacancies, taken at a pure element's chemical potential or midway between the two and not at these records' narrower limits, were 51% off on average (2.25 eV, and at worst 101% too high, for Mo in MoSi₂) for 10 cases in TiC, ZrC, NbC, NiAl, MoSi₂, TiSi₂, CoSi₂ and TiN, and 9 were too high. That misses our mark for the values. The other functionals erred alike. The cell's size and the search's limits explain a part. The rest, which wasn't tested, is probably that real samples are off stoichiometry, and diffuse by clusters of defects or along boundaries. So diffusion in a real film may be many decades faster. The barrier wasn't checked apart from the other terms. In tests, a final mesh 1.6 times as dense moved 9 barriers by 0.01 eV on average (0.4% of their size, and 0.03 eV at most), and 21 vacancies' formation energies by 0.03 eV on average (1.4% of their size, and 0.13 eV at most). Cells of twice the size moved 14 barriers by 0.09 eV on average (3.0% of their size, and 0.39 eV at most), and 12 vacancies' formation energies by 0.07 eV on average (2.3% of their size, and 0.29 eV at most). VASP in our DFT code's place moved 7 barriers by 0.01 eV on average (0.3% of their size, and 0.02 eV at most), and 4 vacancies' formation energies by 0.01 eV on average (0.3% of their size, and 0.02 eV at most). The search can miss a lower path or form. Of 53 routes that a test searched again, twice as hard and with other potentials, 4 ended with a saddle or a resting form over 0.1 eV lower, and 2 with one that much higher, by up to 23% of the barrier. Binding energies are less sure in proportion. The denser mesh moved 7 of them by 0.03 eV on average (9% of their size, and 0.06 eV at most), and the larger cells moved 10 by 0.04 eV (10%, and 0.14 eV at most).", "host": {"name": "hexagonal MoC", "structure": "WC type", "space_group": "P-6m2 (187)", "r²SCAN lattice constants, Å": [2.912, 2.912, 2.817], "r²SCAN bulk modulus, GPa": 365, "supercell": "128 sites, at least 11.27 Å from their images", "formation energy, eV per atom": {"r²SCAN": -0.21, "PBEsol": -0.22, "RPBE": -0.18, "optB86b-vdW": -0.22}, "r²SCAN mean Bader charges, e": {"Mo": 1.34, "C": -1.34}, "r²SCAN chemical potentials, in eV from the pure elements'": {"Mo-rich": {"Mo": 0.0, "C": -0.43}, "C-rich": {"Mo": -0.43, "C": 0.0}}}, "values": {"migration barrier, eV": {"r²SCAN": 3.52, "PBEsol": 3.66, "RPBE": 3.4, "optB86b-vdW": 3.56}, "vacancy's formation energy, eV": {"against pure Mo": {"r²SCAN": 5.99, "PBEsol": 6.28, "RPBE": 5.59, "optB86b-vdW": 6.09}, "Mo-rich": {"r²SCAN": 5.99, "PBEsol": 6.28, "RPBE": 5.59, "optB86b-vdW": 6.09}, "C-rich": {"r²SCAN": 5.57, "PBEsol": 5.83, "RPBE": 5.22, "optB86b-vdW": 5.64}}, "activation energy with equilibrium vacancies, eV": {"Mo-rich": {"r²SCAN": 8.97, "PBEsol": 9.43, "RPBE": 8.47, "optB86b-vdW": 9.12}, "C-rich": {"r²SCAN": 8.54, "PBEsol": 8.98, "RPBE": 8.1, "optB86b-vdW": 8.67}}, "binding energy of the lowest pair, eV": {"r²SCAN": 0.55, "PBEsol": 0.51, "RPBE": 0.52, "optB86b-vdW": 0.52}, "activation energy at a fixed concentration of vacancies, eV": {"r²SCAN": 2.97, "PBEsol": 3.15, "RPBE": 2.88, "optB86b-vdW": 3.03}, "r²SCAN binding energy of a pair 5.04 Å apart, partly with the quicker settings, eV": 0.17, "the path's highest hop that moves the guest": {"in which": "the guest moves 1.35 Å", "its top over the lowest pair, eV": {"r²SCAN": 1.82, "PBEsol": 2.01, "RPBE": 1.68, "optB86b-vdW": 1.87}}, "directions": "That barrier is for travel along [0 0 1] or any equivalent. A vacancy that goes further than 5.1 Å from the guest wasn't tried, and might open more directions at that barrier.", "migration barrier in all three dimensions (an upper bound), eV": {"r²SCAN": 3.85, "PBEsol": 4.05, "RPBE": 3.67, "optB86b-vdW": 3.88}, "agreement": "r²SCAN, PBEsol, RPBE and optB86b-vdW put the migration barrier from 3.40 to 3.66 eV, a spread of 7% of r²SCAN's value."}, "rates": {"about": "Each is log₁₀ of a rate in s⁻¹, as ν exp(−E/kT) with that functional's energy. ν is 4.9 THz, the frequency in a sine-shaped well of the limiting hop's r²SCAN height, length and mass. That leaves out the entropy and the number of equivalent hops, which can add two or more decades, and an error of 0.1 eV is 0.75 decades at 400 °C.", "one pair's passages over the highest saddle": {"100 °C": {"r²SCAN": -34.8, "PBEsol": -36.8, "RPBE": -33.3, "optB86b-vdW": -35.4}, "400 °C": {"r²SCAN": -13.7, "PBEsol": -14.8, "RPBE": -12.8, "optB86b-vdW": -13.9}, "800 °C": {"r²SCAN": -3.8, "PBEsol": -4.5, "RPBE": -3.3, "optB86b-vdW": -4.0}}}, "the lowest form, in r²SCAN": {"form": "The guest is on a site of Mo, 0.06 Å from its centre. Empty site: Mo (2.8 Å from the guest).", "guest's nearest atoms' distances, Å": {"C": [2.18, 2.18, 2.18, 2.23, 2.23, 2.23]}, "guest's Bader charge, e": 0.36, "guest's Bader volume, Å³": 14.6, "guest's moment, μB": 0.0, "relaxation volume, Å³": -3.2, "atoms around the guest (x y z from it, Å)": "C 1.53 -0.88 -1.28; C -1.53 -0.88 -1.28; C 0.00 1.77 -1.28; C -1.46 -0.85 1.45; C 1.46 -0.85 1.45; C 0.00 1.69 1.45; Mo 0.00 0.00 2.90; Mo -1.46 -2.52 0.06; Mo 1.46 -2.52 0.06; Mo -2.91 -0.01 0.06; Mo 2.91 -0.01 0.06; Mo -1.45 2.53 0.06; Mo 1.45 2.53 0.06"}, "the highest saddle, in r²SCAN": {"on a hop in which": "an atom of Mo moves 2.61 Å", "that atom's nearest atoms' distances, Å": {"C": [1.94, 1.95, 1.96]}, "guest's nearest atoms' distances, Å": {"C": [2.1, 2.19, 2.19, 2.2, 2.21, 2.23]}, "guest's Bader charge, e": 0.37, "guest's Bader volume, Å³": 14.2, "guest's moment, μB": 0.01, "relaxation volume, Å³": 1.2, "atoms around the guest (x y z from it, Å)": "C 1.44 -0.63 -1.39; C 0.01 1.69 1.39; C -1.46 -0.88 1.38; C 1.44 -0.81 1.45; C 0.01 1.69 -1.42; C -1.48 -0.89 -1.41; Mo 0.01 -0.03 2.81; Mo 0.02 -0.03 -2.84; Mo -1.44 2.49 -0.01; Mo 1.46 2.49 -0.01; Mo -2.90 -0.04 -0.01; Mo 2.92 -0.04 0.00; Mo -1.45 -2.56 0.00; Mo 1.48 -2.57 -1.35"}, "path": {"about": "Energies here are r²SCAN's with the quicker settings, over form A, which is the lowest with the final ones. These hops can be repeated without end, and each round advances the guest by 2.82 Å along [0 0 1] on average.", "forms": {"A": {"energy, eV": 0.0, "form": "The guest is on a site of Mo, 0.06 Å from its centre. Empty site: Mo (2.8 Å from the guest)."}, "B": {"energy, eV": 1.74, "form": "The guest lies off the sites, 1.41 Å from the nearest. Empty sites: Mo (1.4 Å from the guest), Mo (1.4 Å from the guest)."}, "C": {"energy, eV": 0.36, "form": "The guest is on a site of Mo, 0.02 Å from its centre. Empty site: Mo (4.1 Å from the guest)."}, "D": {"energy, eV": 0.38, "form": "The guest is on a site of Mo, 0.02 Å from its centre. Empty site: Mo (2.9 Å from the guest)."}}, "hops": [{"from": "A", "to": "B", "in which": "the guest moves 1.35 Å", "top, eV": 1.91}, {"from": "B", "to": "A", "in which": "the guest moves 1.35 Å", "top, eV": 1.91}, {"from": "A", "to": "C", "in which": "an atom of Mo moves 2.85 Å", "top, eV": 3.55}, {"from": "C", "to": "D", "in which": "an atom of Mo moves 2.61 Å", "top, eV": 3.56}, {"from": "D", "to": "C", "in which": "an atom of Mo moves 2.61 Å", "top, eV": 3.56}, {"from": "C", "to": "A", "in which": "an atom of Mo moves 2.85 Å", "top, eV": 3.55}]}, "run_times": ["r²SCAN relaxation of the perfect supercell, in our DFT code (128 atoms): 54 s on 16 vCPUs (AMD EPYC).", "r²SCAN single points at the full cutoff, on the fine mesh with a search for lower electronic states, and on the coarse mesh, in our DFT code, 8 runs (127 to 128 atoms): 33 to 76 s each on one H100.", "single points in PBEsol, RPBE, optB86b-vdW, in our DFT code, 4 runs (127 to 128 atoms): 10 to 48 s each on one H100.", "relaxations of a reference crystal or molecule in each functional, in our DFT code, 8 runs (1 to 8 atoms): 8 to 29 s each on 8 vCPUs (AMD EPYC, AMD EPYC 9755, Intel Xeon, Intel Xeon 6975P-C).", "a search for forms and paths with the learned potential PET-OMat-S 1.0, which only proposes structures (127 atoms): 2,969 s on 8 vCPUs (AMD EPYC).", "a stretch of the search for the lowest path, which is many r²SCAN relaxations and elastic bands, in our DFT code (127 atoms): 228 s on one H100.", "a search for single sites' forms with the learned potential PET-OMat-S 1.0, which only proposes structures, 2 runs (127 to 128 atoms): 46 to 419 s each on 4 vCPUs (AMD EPYC, Intel Xeon).", "r²SCAN relaxations of one site, in our DFT code, 2 runs (127 to 128 atoms): 227 to 503 s each on 8 vCPUs (AMD EPYC, AMD EPYC 9755)."]}